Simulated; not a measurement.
{"formula": "Ba2Ta3WO12", "space_group": "R-3m", "property": "band gap", "method": {"name": "HSE06, without phonons or spin–orbit coupling", "program": "dft", "known_error": "In our one test on a magnet of a 4d or 5d metal HSE06's gap was about 2 eV wider than the measured one, and in 44 magnetic insulators of 3d metals it missed by 0.7 eV on average."}, "notes": ["Whether the gap is direct is judged in the zone of the magnetic cell, which is twice as large as the crystal's primitive cell and folds its bands.", "Spin–orbit coupling, which is left out, may change this gap.", "An atomic sphere holds only a third to three quarters of a 4d or 5d ion's spin.", "The remaining notes are on the crystal's structure and ground state.", "The gap in r²SCAN+U may be too narrow, but a U on Mo or W can also open a gap in a crystal that is really a metal.", "The magnetic orders were compared without spin–orbit coupling, which is strong on W, and can change which is lowest.", "r²SCAN+U can choose the wrong magnetic order, or give one to a crystal that really has none.", "A U can give moments to a compound with one d electron that really has none, as it does the metal SrVO₃, and VO₂, whose ions really pair."], "caution": "Some of these results are doubtful; see the notes after them.", "values": {"band_gap_eV": 1.7, "gap_type": "indirect", "least_direct_gap_eV": 1.77, "band_gap_with_spin_orbit_eV": null, "sizes_of_the_largest_moments_within_atomic_spheres_μB": {"W": 0.44}}, "structure": {"cell": {"a": 7.41, "c": 17.745}, "sites": [["Ba", "6c", 0, 0, 0.3284], ["Ta", "9d", 0.5, 0, 0.5], ["W", "3a", 0, 0, 0], ["O", "18h", 0.1229, 0.8771, 0.193], ["O", "18h", 0.1297, 0.8703, 0.9414]], "relaxed_in": "r²SCAN+U (U = 3 eV on W)", "starting_structure": "a calculated one from the Alexandria database"}, "ground_state": {"method": "r²SCAN+U", "program": "dft", "energy_above_hull_meV_per_atom": 107, "band_gap_eV": 1.81, "band_gap_with_spin_orbit_eV": 1.63, "magnetic_order": "antiferromagnetic"}, "notes_on_the_results": {"notes": ["HSE06 can hold up moments and open a false gap in a compound of a 4d or 5d metal that is really a metal, as many ruthenates and molybdates are.", "HSE06 with spin–orbit coupling isn't set up here for magnets. The change that the coupling makes in r²SCAN+U would leave a gap of 1.53 eV, but what it does to this partly filled shell there needn't hold in HSE06.", "The remaining notes are on the crystal's structure and ground state.", "The spins lie 7.3 Å or more apart and hardly couple, so they would be paramagnetic at all but the lowest temperatures.", "The ground state's band edges weren't searched for again with spin–orbit coupling, so its gap with that may be too wide."]}, "run_times": {"this_property": ["HSE06 single point with band energies, 2 runs (36 atoms, 16 k-points, bands at 5 k-points, spin-polarised): 88 s to 1.7 min each on 32 vCPUs (AMD EPYC).", "PBEsol+U single point, 2 runs (36 atoms, 4 k-points, spin-polarised): 11 to 12 s each on 4 vCPUs (AMD EPYC).", "PBEsol+U search for the lowest filling of the orbitals (36 atoms, 4 k-points, spin-polarised, light settings): 79 s on 4 vCPUs (AMD EPYC).", "Together these used 1.8 vCPU-hours."]}}